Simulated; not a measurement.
{"material": "amorphous SiO₂/largely crystalline HfO₂ with an oxide layer of 50% Mg and 50% Th", "family": "dipole layers between amorphous silica and largely crystalline hafnia", "design": {"dopant": "Th", "codopant": "Mg", "share": 50}, "added_cations_1e14_per_cm2": {"Mg": 3.63, "Th": 3.63}, "method": "Learned potentials made this structure. NEP89 quenched the two films, and PET-MAD relaxed them, and then, with every mass set to 25 u, melted the middle of the stack at 5000 K, held it at 3200 K for 4.5 ps, cooled it to 1400 K in 9 ps and then to 100 K, and relaxed it. r²SCAN in our DFT code at 500 eV (PAW, Γ point, dipole correction) then relaxed it for up to 12 steps, towards 0.12 eV/Å. Atoms tagged 0 stayed where the potentials put them, and those tagged 2 moved as one body. The undoped stacks' and crystalline oxides' values were calculated beforehand in our DFT code, with the same PAW files. A threshold shift is the vacuum step of a blank, which is the same stack with a layer of HfO₂, less this stack's.", "check_against_measurements": {"summary": "This method missed its check against measured shifts twice. At first, against the stack with no layer, only three of La, Al, Y, Mg and Sc had the right sign, where four were asked. The blank was brought in after that, and Ti, Ta, Sr and three lanthanides were tried, the last with Y standing in for them in the melt. Differences between layers were then 0.32 V off (root mean square), where 0.25 was allowed and predicting no change gives 0.44. Against the blank, ten of the 11 shifts were too negative, and two of the three measured as positive weren't reproduced. The most negative shift was about twice the largest reported for it, and for the four new elements with negative measured shifts, differences were no better than predicting none. So the check supports a large change's direction, and not its size. Most measured doses are unknown, and two values are inferred from abstracts. The other elements, and the gap, thickness and energy, are unchecked.", "properties": {"threshold shift": {"bar": "missed, with differences between layers 0.32 V off, where 0.25 was allowed and predicting no change gives 0.44, and two of three measured positive shifts not reproduced", "least_change_taken_as_resolved": "0.75 V"}}}, "limits": "There is no silicon channel, gate metal or fixed charge, and the layer was put at the interface by hand. The potentials have no explicit long-range electrostatics. PET-MAD's energies favour large dipoles more than r²SCAN's do, so it probably exaggerates differences between layers. The slab's free faces can set its gap. The melt's height is fixed by an assumed volume for each oxide, which the added thickness mostly repeats.", "zero_of_the_shifts": "The blank only adds HfO₂ to HfO₂, which should shift nothing, yet its vacuum step lies 0.26 ± 0.05 V from that of the stack with no layer, for an unknown cause. So the zero of these shifts is unsure by about that much, and those from the blank were mostly more negative than the measured ones.", "cells": 128, "threshold_shift_V": {"mean": -0.279, "standard_error": 0.066}, "added_thickness_angstrom": {"mean": 2.324, "standard_error": 0.022}, "slab_gap_r2SCAN_plus_HSE06_opening_eV": {"mean": 5.054, "standard_error": 0.04}, "energy_per_cation_from_crystalline_oxide_eV": {"mean": 0.284, "standard_error": 0.027}, "single_cells_shifts_V": [1.26, -1.11, -0.28, -0.81, -0.5, 0.24, 0.16, -0.75, -0.61, -0.95, -0.31, -1.1, -0.15, -0.53, -0.7, 0.57, -0.19, -0.07, 1.14, 0.17, -1.73, 0.51, -0.1, -0.91, -0.9, 0.98, -1.07, -1.9, 0.48, 0.64, -0.85, -0.96, -0.83, -0.22, -0.25, -1.51, -0.49, 0.26, 0.31, -0.39, -0.28, 0.09, -0.26, -0.69, -1.09, 0.81, -0.05, -1.36, 0.43, -1.33, -0.08, -0.05, 1.45, 0.66, 0.56, -0.19, -0.79, -0.61, 0.27, 0.63, 0.27, -1.15, -0.44, -0.08, -1.39, -0.73, -0.53, 0.09, -0.11, -0.08, -1.08, 0.97, 1.54, -0.25, -0.55, -0.88, 0.07, -0.35, -2.04, -0.37, -2.05, -0.28, -0.27, -0.25, -0.9, -0.24, -1.23, 0.41, -1.07, -0.55, -2.45, -0.98, 0.3, 0.09, -0.04, 0.2, -0.69, 0.05, -0.43, -0.12, -0.04, 0.23, 1.15, 0.36, -0.55, -0.58, 0.01, -0.13, -0.14, 0.02, 0.62, -1.19, 0.6, 0.77, -1.18, 0.07, -0.51, -1.14, 0.1, -0.52, -0.62, -0.42, 0.69, -0.84, 0.4, 0.56, 0.94, -1.45], "report": "Means over 128 cells, each ± its standard error. Of its oxygens, 55% also bind Si and 49% Hf. Its depths have a standard deviation of 2.2 Å.\nTh: effective coordination number 5.5, with Th–O bonds of 2.33 Å. Of its oxygens, 45% also bind Si and 57% Hf. Its depths have a standard deviation of 1.9 Å.\nAgainst the stack with no layer, Si–O–Si bridges change by −3.5 ± 0.2 a cell, and oxygens on just one Si by +7.1 ± 0.4. Against the blank, whose HfO₂ itself opens about two bridges, they change by −1.5 ± 0.2 and +3.0 ± 0.4.\nThickness added to the stack with no layer: +2.32 ± 0.02 Å. The melt was held 2.39 Å taller, by an assumed 33.0 Å³ for each added cation with its oxygen, so this thickness mostly repeats an input.\nGap of the whole slab: 5.05 ± 0.04 eV, against 5.09 in the blank. It is r²SCAN's mean of 3.99 eV, plus the 1.06 eV that HSE06 adds in 4 of the cells.\nIn r²SCAN the highest filled state lies 94% on O, with 24% in the two unmelted outer layers. In r²SCAN the lowest empty state lies 45% on O, 41% on Hf, 9% on Th, with 60% in the two unmelted outer layers. A state's shares are as our DFT code divides it among the atoms, and another division would give other shares.\nEnergy to take in a cation from MgO (space group 225, relaxed in r²SCAN in VASP) and ThO₂ (space group 225, relaxed in r²SCAN in VASP): +0.28 ± 0.03 eV. It includes what the fast quench leaves in the glass.\nr²SCAN's root mean square force on the melted atoms was 0.20 eV/Å before it relaxed them. The largest force left in a cell has a median of 0.10 eV/Å, and is at most 2.34.", "run_times": ["melt and quench of 2 cells with the learned potential PET-MAD, 64 runs (164 atoms): 2,047 to 6,307 s each on 4 vCPUs (AMD EPYC, Intel Xeon).", "r²SCAN relaxation in our DFT code, 128 runs (164 atoms): 174 to 1,179 s each on 16 vCPUs (AMD EPYC, Intel Xeon).", "HSE06 single point in our DFT code, 4 runs (164 atoms): 700 to 747 s each on 16 vCPUs (AMD EPYC)."]}